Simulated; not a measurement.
{"material": "amorphous SiO₂/largely crystalline HfO₂ with an oxide layer of 50% Be and 50% Ge", "family": "dipole layers between amorphous silica and largely crystalline hafnia", "design": {"dopant": "Be", "codopant": "Ge", "share": 50}, "added_cations_1e14_per_cm2": {"Be": 3.63, "Ge": 3.63}, "method": "Learned potentials made this structure. NEP89 quenched the two films, and PET-MAD relaxed them, and then, with every mass set to 25 u, melted the middle of the stack at 5000 K, held it at 3200 K for 4.5 ps, cooled it to 1400 K in 9 ps and then to 100 K, and relaxed it. r²SCAN at 500 eV (PAW, Γ point, dipole correction) then relaxed it for up to 12 steps, towards 0.12 eV/Å. Atoms tagged 0 stayed where the potentials put them, and those tagged 2 moved as one body. The undoped stacks' and crystalline oxides' values were calculated beforehand in the DFT code, with the same PAW files. A threshold shift is the vacuum step of a blank, which is the same stack with a layer of HfO₂, less this stack's.", "check_against_measurements": "This method missed its check: for six elements, differences between mean shifts were 0.32 V off, where 0.25 was allowed and predicting no change gives 0.44. That supports a large change's direction, and not its size. The other quantities are unchecked. No measured shift was compared for Be. No measured shift was compared for Ge.", "limits": "There is no silicon channel, gate metal or fixed charge, and the layer was put at the interface by hand. The potentials have no explicit long-range electrostatics. PET-MAD's energies favour large dipoles more than r²SCAN's do, so it probably exaggerates differences between layers. The slab's free faces can set its gap. The melt's height is fixed by an assumed volume for each oxide, which the added thickness mostly repeats.", "note": "This is one small glass. Its step scatters from glass to glass by 0.6 to 1.2 V, depending on the layer, so only the mean of many is a prediction. A state's shares are as the DFT code divides it among the atoms, and another division would give other shares.", "zero_of_the_shifts": "The blank only adds HfO₂ to HfO₂, which should shift nothing, yet its vacuum step lies 0.26 ± 0.05 V from that of the stack with no layer, for an unknown cause. So the zero of these shifts is unsure by about that much, and those from the blank were mostly more negative than the measured ones.", "threshold_shift_of_all_cells_V": {"mean": 0.158, "standard_error": 0.072, "cells": 126, "mean_from_the_stack_with_no_layer": 0.423}, "r2SCAN": {"vacuum_step_hafnia_less_silica_eV": -0.528, "slab_gap_eV": 3.893, "highest_filled_state_shares": {"O": 0.96, "Si": 0.0, "Hf": 0.04, "Ge": 0.0, "Be": 0.0}, "lowest_empty_state_shares": {"O": 0.59, "Si": 0.04, "Hf": 0.17, "Ge": 0.18, "Be": 0.02}, "threshold_shift_V": -0.841, "largest_force_left_eV_per_angstrom": 0.064, "dopants": {"Be": {"effective_coordination_number": 3.04, "oxygen_bond_angstrom": 1.563, "share_of_its_oxygens_on_Si": 0.5, "share_of_its_oxygens_on_Hf": 0.58}, "Ge": {"effective_coordination_number": 3.96, "oxygen_bond_angstrom": 1.762, "share_of_its_oxygens_on_Si": 0.13, "share_of_its_oxygens_on_Hf": 0.73}}, "Si_O_Si_bridges": 44, "oxygens_on_one_Si": 8, "O_O_bonds": 0}, "structure_from_the_learned_potentials": {"cell_angstrom": [10.5, 10.5, 28.0], "elements": "O O Si O O O O Si Si O O Si O O O Si O O Si Si Si O O Si O O O Si O O Si Si O O O O O Si Si O O O Si Si O O Si O O Si O O O O O O O O O Si O Si Si O O O O Si Si O O Si Hf O O O Hf Hf O O O Hf O Hf O Hf Hf O O Hf Hf O O O O Hf O O O O Hf Hf O Hf Hf O O O O O O O O O Hf Hf Hf Hf O O O O O Hf O O Hf O O O O Hf O O O Hf Hf O O O Hf O O O O Ge O Ge Be O O Be Be O O O Be O O Ge O O Ge O", "tags": "10001011101011000110110111110011001110110101000100010101111001010000100011221212111121222222212221121212211211221112122212211111111212221122122111111111111111111111", "positions_angstrom": [[9.581, 2.94, 9.942], [0.514, 7.755, 7.89], [7.578, 5.099, 5.929], [5.448, 2.96, 7.283], [10.357, 0.64, 11.017], [6.96, 9.418, 5.712], [0.62, 9.045, 15.789], [8.192, 2.632, 10.75], [2.527, 0.639, 9.208], [1.35, 4.02, 5.344], [1.014, 9.387, 12.503], [0.034, 3.964, 6.329], [1.292, 1.674, 9.072], [3.719, 9.764, 12.807], [3.249, 5.728, 5.575], [6.077, 6.374, 8.183], [7.47, 6.648, 5.355], [9.759, 6.139, 9.535], [10.311, 1.516, 9.679], [3.808, 7.034, 6.339], [5.734, 4.54, 10.409], [7.048, 3.649, 10.343], [5.039, 7.69, 5.51], [9.563, 3.919, 12.883], [9.04, 5.209, 12.053], [7.73, 1.148, 10.369], [5.329, 0.739, 10.894], [4.65, 6.261, 12.387], [6.71, 7.757, 7.616], [0.316, 5.029, 7.52], [6.517, 0.259, 9.777], [2.517, 9.536, 11.774], [4.504, 6.445, 7.713], [2.979, 3.756, 7.416], [3.044, 7.958, 16.819], [2.582, 0.295, 10.778], [8.64, 2.706, 12.301], [4.164, 3.02, 8.24], [9.452, 6.418, 11.082], [1.068, 1.283, 13.316], [4.05, 3.232, 5.092], [1.825, 6.084, 9.551], [5.555, 2.891, 5.677], [0.074, 0.299, 12.581], [9.461, 0.794, 8.523], [3.743, 1.508, 8.648], [9.966, 0.881, 6.993], [6.696, 9.196, 10.15], [0.534, 10.145, 6.681], [2.902, 4.169, 5.825], [2.411, 9.718, 8.42], [6.103, 5.971, 9.722], [6.595, 4.036, 5.165], [5.389, 4.876, 11.956], [0.008, 2.388, 6.717], [9.222, 10.464, 13.302], [5.429, 7.463, 11.645], [2.601, 8.222, 10.862], [0.452, 6.942, 11.698], [0.559, 6.25, 8.531], [9.084, 4.483, 5.763], [6.838, 8.257, 11.472], [1.488, 8.949, 7.334], [4.529, 3.834, 9.598], [8.576, 0.774, 6.183], [6.12, 1.372, 5.502], [6.996, 5.216, 7.464], [7.029, 0.372, 6.438], [2.003, 6.744, 11.019], [2.605, 8.134, 6.449], [6.599, 0.377, 8.062], [6.583, 7.89, 5.991], [1.625, 4.901, 18.085], [5.505, 0.037, 17.433], [6.561, 5.687, 22.9], [1.642, 0.439, 21.094], [6.987, 6.383, 17.227], [2.753, 9.186, 21.376], [8.097, 5.957, 19.144], [9.419, 3.937, 20.895], [0.681, 3.908, 12.776], [2.831, 6.539, 15.233], [1.736, 7.322, 13.926], [9.026, 4.073, 18.738], [4.119, 2.189, 22.864], [6.427, 10.171, 15.701], [0.167, 0.436, 22.481], [4.172, 0.44, 20.9], [9.368, 2.189, 22.855], [2.756, 2.189, 21.385], [8.003, 5.686, 21.372], [9.366, 5.692, 22.851], [6.563, 9.182, 22.9], [7.097, 4.366, 17.611], [1.31, 2.187, 22.908], [5.418, 0.433, 22.485], [4.17, 3.936, 20.901], [4.471, 5.772, 16.789], [5.437, 3.08, 15.706], [6.889, 3.934, 21.093], [4.061, 0.349, 18.757], [5.416, 7.434, 22.478], [1.056, 2.724, 15.58], [5.417, 3.935, 22.486], [8.005, 2.186, 21.378], [0.007, 5.696, 18.883], [2.992, 3.452, 17.258], [1.64, 3.937, 21.095], [5.89, 7.441, 18.452], [10.408, 0.702, 17.66], [9.417, 7.436, 20.889], [6.889, 0.435, 21.091], [7.545, 1.494, 16.424], [8.405, 9.728, 16.128], [2.089, 2.899, 13.741], [0.164, 3.937, 22.484], [7.416, 3.498, 15.855], [2.753, 5.688, 21.378], [1.309, 5.689, 22.902], [9.421, 0.44, 20.893], [5.748, 0.526, 14.05], [4.167, 7.434, 20.894], [6.562, 2.183, 22.904], [1.485, 1.882, 17.479], [9.321, 3.69, 16.794], [3.169, 4.48, 14.716], [8.547, 0.546, 18.052], [2.941, 5.777, 19.25], [8.245, 2.203, 19.178], [9.504, 7.992, 13.956], [1.407, 5.759, 16.364], [0.164, 7.436, 22.476], [3.731, 2.13, 12.907], [1.636, 7.437, 21.084], [4.12, 9.185, 22.85], [8.003, 9.186, 21.37], [9.588, 7.53, 18.879], [3.277, 9.119, 19.233], [6.887, 7.436, 21.083], [1.311, 9.184, 22.9], [4.023, 7.324, 18.636], [9.368, 9.187, 22.846], [4.118, 5.689, 22.856], [2.589, 0.118, 17.172], [2.814, 1.811, 19.144], [1.702, 9.088, 17.155], [0.766, 8.473, 18.458], [9.488, 8.43, 15.678], [8.546, 9.139, 13.282], [8.251, 7.464, 11.18], [8.38, 9.237, 19.069], [10.198, 3.474, 15.582], [0.531, 7.898, 13.217], [4.695, 6.61, 13.978], [0.546, 3.253, 18.557], [7.118, 8.928, 12.894], [6.025, 6.826, 14.826], [9.162, 3.844, 14.456], [6.28, 8.082, 15.709], [4.739, 0.728, 12.62], [6.873, 5.587, 15.322], [3.105, 5.966, 11.902], [4.181, 4.12, 16.167], [8.937, 7.209, 16.866]]}, "structure_after_r2SCAN": {"cell_angstrom": [10.5, 10.5, 28.0], "elements": "O O Si O O O O Si Si O O Si O O O Si O O Si Si Si O O Si O O O Si O O Si Si O O O O O Si Si O O O Si Si O O Si O O Si O O O O O O O O O Si O Si Si O O O O Si Si O O Si Hf O O O Hf Hf O O O Hf O Hf O Hf Hf O O Hf Hf O O O O Hf O O O O Hf Hf O Hf Hf O O O O O O O O O Hf Hf Hf Hf O O O O O Hf O O Hf O O O O Hf O O O Hf Hf O O O Hf O O O O Ge O Ge Be O O Be Be O O O Be O O Ge O O Ge O", "tags": "10001011101011000110110111110011001110110101000100010101111001010000100011221212111121222222212221121212211211221112122212211111111212221122122111111111111111111111", "positions_angstrom": [[9.6, 2.984, 9.856], [0.514, 7.755, 7.89], [7.578, 5.099, 5.929], [5.448, 2.96, 7.283], [10.4, 0.724, 11.002], [6.96, 9.418, 5.712], [0.785, 9.25, 15.637], [8.234, 2.683, 10.706], [2.525, 0.647, 9.192], [1.35, 4.02, 5.344], [1.081, 9.5, 12.483], [0.034, 3.964, 6.329], [1.297, 1.678, 9.012], [3.798, 9.864, 12.784], [3.249, 5.728, 5.575], [6.077, 6.374, 8.183], [7.47, 6.648, 5.355], [9.774, 6.139, 9.531], [10.328, 1.552, 9.645], [3.808, 7.034, 6.339], [5.75, 4.551, 10.402], [7.071, 3.677, 10.309], [5.039, 7.69, 5.51], [9.648, 4.011, 12.803], [9.063, 5.309, 12.035], [7.768, 1.194, 10.354], [5.363, 0.806, 10.846], [4.743, 6.322, 12.346], [6.71, 7.757, 7.616], [0.316, 5.029, 7.52], [6.552, 0.307, 9.766], [2.586, 9.604, 11.77], [4.504, 6.445, 7.713], [2.979, 3.756, 7.416], [3.208, 8.221, 16.692], [2.614, 0.352, 10.762], [8.729, 2.791, 12.236], [4.164, 3.02, 8.24], [9.515, 6.501, 11.069], [1.15, 1.432, 13.261], [4.05, 3.232, 5.092], [1.851, 6.134, 9.528], [5.555, 2.891, 5.677], [0.155, 0.422, 12.57], [9.461, 0.794, 8.523], [3.743, 1.508, 8.648], [9.966, 0.881, 6.993], [6.747, 9.252, 10.127], [0.534, 10.145, 6.681], [2.902, 4.169, 5.825], [2.411, 9.718, 8.42], [6.106, 5.979, 9.714], [6.595, 4.036, 5.165], [5.453, 4.907, 11.953], [0.008, 2.388, 6.717], [9.3, 10.582, 13.284], [5.54, 7.51, 11.598], [2.67, 8.286, 10.858], [0.517, 7.021, 11.65], [0.559, 6.25, 8.531], [9.084, 4.483, 5.763], [6.927, 8.336, 11.451], [1.488, 8.949, 7.334], [4.542, 3.835, 9.598], [8.576, 0.774, 6.183], [6.12, 1.372, 5.502], [6.996, 5.216, 7.464], [7.029, 0.372, 6.438], [2.069, 6.805, 10.991], [2.605, 8.134, 6.449], [6.599, 0.377, 8.062], [6.583, 7.89, 5.991], [1.775, 5.149, 18.024], [5.646, 0.211, 17.332], [6.736, 5.982, 22.78], [1.818, 0.734, 20.974], [7.112, 6.601, 17.13], [2.928, 9.481, 21.256], [8.242, 6.231, 19.024], [9.594, 4.232, 20.776], [0.761, 4.034, 12.633], [2.966, 6.745, 15.158], [1.887, 7.454, 13.793], [9.174, 4.328, 18.636], [4.294, 2.484, 22.744], [6.581, 10.348, 15.618], [0.342, 0.731, 22.361], [4.348, 0.735, 20.78], [9.543, 2.484, 22.736], [2.931, 2.484, 21.265], [8.178, 5.981, 21.252], [9.541, 5.987, 22.732], [6.738, 9.477, 22.781], [7.24, 4.584, 17.528], [1.485, 2.482, 22.788], [5.593, 0.728, 22.365], [4.345, 4.231, 20.781], [4.637, 5.996, 16.652], [5.556, 3.274, 15.629], [7.064, 4.23, 20.973], [4.226, 0.635, 18.652], [5.592, 7.729, 22.358], [1.185, 2.917, 15.482], [5.592, 4.23, 22.366], [8.18, 2.481, 21.258], [0.151, 5.955, 18.777], [3.11, 3.702, 17.158], [1.815, 4.232, 20.975], [6.036, 7.685, 18.346], [10.554, 0.929, 17.551], [9.592, 7.731, 20.769], [7.064, 0.73, 20.971], [7.665, 1.678, 16.337], [8.559, 9.926, 16.035], [2.173, 3.072, 13.654], [0.34, 4.232, 22.364], [7.531, 3.7, 15.78], [2.928, 5.984, 21.258], [1.484, 5.984, 22.782], [9.596, 0.736, 20.773], [5.853, 0.677, 13.968], [4.342, 7.729, 20.774], [6.737, 2.478, 22.784], [1.616, 2.131, 17.408], [9.448, 3.856, 16.709], [3.273, 4.662, 14.606], [8.697, 0.802, 17.961], [3.103, 6.071, 19.132], [8.394, 2.464, 19.075], [9.627, 8.116, 13.891], [1.558, 5.997, 16.298], [0.34, 7.731, 22.356], [3.804, 2.242, 12.847], [1.811, 7.732, 20.964], [4.295, 9.48, 22.731], [8.178, 9.481, 21.25], [9.744, 7.789, 18.766], [3.423, 9.416, 19.116], [7.062, 7.731, 20.963], [1.486, 9.479, 22.781], [4.174, 7.623, 18.536], [9.544, 9.482, 22.726], [4.293, 5.984, 22.736], [2.743, 0.387, 17.048], [2.964, 2.082, 19.034], [1.862, 9.355, 17.011], [0.914, 8.726, 18.302], [9.646, 8.633, 15.595], [8.649, 9.242, 13.236], [8.352, 7.581, 11.139], [8.54, 9.498, 18.96], [10.303, 3.601, 15.503], [0.629, 8.024, 13.183], [4.822, 6.734, 13.914], [0.681, 3.502, 18.478], [7.215, 9.025, 12.859], [6.169, 6.981, 14.739], [9.282, 3.939, 14.374], [6.436, 8.242, 15.618], [4.805, 0.838, 12.576], [7.039, 5.758, 15.21], [3.206, 6.021, 11.827], [4.307, 4.341, 16.059], [9.086, 7.416, 16.77]]}, "run_times": ["melt and quench of 2 cells with the learned potential PET-MAD, 64 runs (164 atoms): 3,076 to 6,267 s each on 4 vCPUs (AMD EPYC).", "r²SCAN relaxation, 128 runs (164 atoms): 103 to 547 s each on 16 vCPUs (AMD EPYC, Intel Xeon).", "HSE06 single point, 4 runs (164 atoms): 415 to 1,285 s each on 16 vCPUs (AMD EPYC, Intel Xeon)."]}